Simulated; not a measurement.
{"defect": "a dangling bond on Ge, backed by three Ge", "passivant": "N in place of the Ge", "place": "0.8 Å into the Ge from interface 1, Ge(001) under GeO₂", "stack": "GeO₂ on Ge(001)", "series": ["one dangling bond's passivants (at H98, a dangling bond on Ge, backed by three Ge) in a stack of GeO₂ on Ge(001), by the passivant", "N in place of the Ge on the dangling bonds in a stack of GeO₂ on Ge(001)"], "model": "The clean cell has 193 atoms and is 11.4 × 11.4 Å in the plane. It repeats 18 Å of Ge and 11 Å of amorphous GeO₂, with no vacuum. In the plane the Ge has r²SCAN's lattice constant (a = 5.677 Å). The film is one small, fully bonded network of about 3.6 g/cm³, which stands in for the glass. The channel's atoms with one, two and three bonds to O number 4, 4 and 0 at interface 1, and 1, 4 and 3 at interface 2. The cell is one of 48 networks that were annealed by switching bonds under a model of springs, with six H atoms on chosen sorts of site. The learned potential PET-MAD relaxed the lowest, and r²SCAN chose among eight for a low energy, a clean gap, a small field in the channel and a usual density. The cell was aged until 47 anneals and pushes with PET-MAD proposed nothing that r²SCAN put 0.01 eV lower. r²SCAN then relaxed its atoms and its period. A real interface has many local structures, and this is only one.", "method": "Plane-wave PAW DFT in our DFT code, with waves that fade out about a cutoff of 510 eV and end at 561, the one k-point (¼, ¼, ¼) and 0.01 eV of Gaussian smearing. The meta-GGA r²SCAN and the screened hybrid HSE06 each relaxed all the atoms, at a fixed lattice. The learned potential PET-MAD, which knows no charge, relaxed 10 starts of the bare defect and 17 with the passivant, and proposed their forms. Rough neutral single points, and then the relaxed states' orbitals, suggested which charges could be stable with the Fermi level between about -1.6 and 1.6 eV on HSE06's scale below. No charge past ±4 was tried, nor past ±2 in a cell that differs from the clean one only by an O atom or an added H. r²SCAN relaxed the likeliest forms, and any that were built by rule, with the charge +1, 0 or −1 when bare and +1, 0, −1 or −2 with the passivant. HSE06 relaxed the lowest of them, and further starts. Each charge's lowest state was then solved again with a free spin and a search for lower electronic states. A charge counts only if it stays at the defect, and its periodic images are removed by this study's own solution of Komsa and Pasquarello's model for layered dielectrics. The single points are only of the charges that HSE06 holds. So small a cell can't show a shallow level. A layer's band edges are calculated apart, in the same functional on a k-mesh, and lined up by the potential at its inner atoms. They are the bulk material's, and lack a thin layer's confinement, though a monolayer's are those of the lone sheet. A crystal's have r²SCAN's shift from spin–orbit coupling, which nothing else has, and a glass's lie in the tails of its bands. No energy has vibrations or temperature.", "known_errors": "Against 10 measured activation energies of H₂'s reaction with dangling bonds and of the H's loss, with zero-point terms, HSE06 was 0.35 eV off on average (16% of their size). That missed our marks, but beat predicting no change between like cases. The others' mean misses were: HISS 0.36 eV (17%), r²SCAN 0.39 eV (18%). At the Si and Ge of a channel, its barriers counted from H₂ in the gas were on average 0.33 eV too low (21%), and its energies to free an H atom 0.48 eV too high (18%). Some of the measured barriers count from H₂ dissolved in the oxide, which could move that first error by 0.1 eV (6%) either way. Those are all in Si, SiGe, SiC or SiO₂, and no other material's, passivant's or step's energy was checked. r²SCAN's anharmonic X–H stretches were on average 2.6% from 12 measured ones, some of them on free surfaces. That failed our check, as it did no better between like cases than predicting no change. Against 10 measured levels of dangling bonds at Si and SiC under SiO₂, HSE06 was 0.58 eV off on average (28% of the gap). That failed our check, as it did no better between like cases than predicting no change. On Si its +1/0 levels were on average 0.31 eV too low (28%), and its 0/−1 levels 0.13 eV too high (12%). On SiC those of a C adatom over a second-layer C, which may not be the measured centre, were 2.01 eV too high (62%). Against 46 measured levels of main-group defects in bulk crystals, placed in the middle of such stacks' channels, HSE06 gave a value for 43, and was 0.13 eV off on average (7% of the gap). That missed our marks, but beat predicting no change between like cases. Against 24 measured levels of transition metals placed likewise, HSE06 was 0.18 eV off on average (13% of the gap). That passed our check. Against 9 measured levels in insulators, which are less surely assigned, HSE06 gave a value for 7, and was 0.54 eV off on average (8% of the insulator's calculated gap), mostly too low. That missed our marks, but beat predicting no change between like cases. Against 36 measured valence offsets at insulators, HSE06 was 0.73 eV off on average (36% of their size), mostly too low. That missed our marks, but beat predicting no change between like cases. HSE06's isotropic hyperfine couplings were a median of 22% from 9 measured ones. That missed our marks, but beat predicting no change between like cases. This stack's HSE06 barrier for holes from Ge into amorphous GeO₂, as a mean over its interfaces, is 0.64 eV (16%) under the median of 3 laboratories' measurements, which span 0.9 eV. A 4×4 k-mesh moved r²SCAN's formation energies of seven defects by up to 0.03 eV (about 1%) in a stack on Si that is 12 Å wide, and a Si vacancy's by 0.18 eV (about 5%) in one of 11 Å. The search for forms had one round unless the method says two, and it can miss a lower one, above all in a glass. After one round, a harder search put some charge over 0.1 eV lower in r²SCAN in 18 of 70 random defects, by 0.55 eV on average (19% of those formation energies) and up to 1.3. After two, a third round did so in 8 of 50 others, by 0.47 eV on average (23% of those formation energies) and up to 1.0. A state with fewer than two unpaired electrons had our DFT code's light search for lower electronic states, and its standard one lowered none of 180 such states. In 139 defects, VASP's r²SCAN levels on the same structures differed by 0.02 eV on average (0.8% of the first layer's HSE06 gap). In 73 cases drawn at random, a wider search from another seed found a passivated form over 0.1 eV lower in r²SCAN for 21, by up to 3.44 eV (74% of its binding energy). In 69 cases, VASP's r²SCAN binding energy on the same structures differed by 0.03 eV on average (0.5%).", "notes": ["Bare: At a level outside the gap of Ge, one of the two charges would in time give its carrier to those bands. It stays at the defect here, since this thin cell's gap is wider or its own atoms hold it.", "With the passivant: None of the other charges that were tried gave HSE06 a deep level in that range. This cell can't show a shallow level."], "conventions": "Edges, levels and orbitals count from each functional's own valence edge of Ge, where that layer comes nearest to the bare defect. A built-in field makes that edge vary with depth, which moves any energy that changes the charge. A binding energy is what it takes to remove the passivant, and a reaction energy is negative where passivation gives energy off. A solid element has its r²SCAN structure, a dense k-mesh, and no spin unless it's Cr, Mn, Fe, Co or Ni. An energy at an edge or at mid-gap has the Fermi level there in Ge, and each defect in its lowest held charge. Atoms keep their numbers in the clean stack, added ones follow those, and z runs across the layers. Each near atom is at its periodic image nearest the defect, so a bond may cross the cell's edge. An IAO charge is an atom's charge in our DFT code's intrinsic atomic orbitals.", "band_edges_eV": {"HSE06": {"Ge": {"valence": 0.0, "conduction": 0.67}, "amorphous GeO₂": {"valence": -3.55, "conduction": 1.64}}, "HISS": {"Ge": {"valence": 0.0, "conduction": 0.93}, "amorphous GeO₂": {"valence": -4.05, "conduction": 2.23}}, "TASK": {"Ge": {"valence": 0.0, "conduction": 0.73}, "amorphous GeO₂": {"valence": -3.13, "conduction": 2.1}}, "r²SCAN": {"Ge": {"valence": 0.0, "conduction": 0.26}, "amorphous GeO₂": {"valence": -2.88, "conduction": 1.06}}, "G₀W₀ from HSE06, in the bulk crystal, on HSE06's scale, with no like correction to the defect's levels": {"known_error": "G₀W₀'s edges aren't shown to be better than the hybrids'.", "Ge": {"valence": -0.51, "conduction": 0.27}}}, "reaction_energy_at_mid-gap_eV": {"exchanging atoms with N₂ molecules and Ge": {"HSE06": 0.42, "HISS": 0.48, "r²SCAN": 0.37}}, "effect on the gap of Ge": {"bare, it has a deep level in the gap; with the passivant, it is neutral across the gap": ["HSE06", "HISS"], "bare, it has the charge −1 across the gap, as a fixed charge or an ionised acceptor; with the passivant, it is neutral across the gap": ["r²SCAN"]}, "lowest_held_charges_as_the_Fermi_level_rises_through_that_gap": {"bare": {"HSE06": ["0", "−1"], "HISS": ["0", "−1"], "TASK": ["−1"], "r²SCAN": ["−1"]}, "passivated": {"HSE06": ["0"], "HISS": ["0"], "r²SCAN": ["0"]}}, "charge_transition_levels_eV": {"bare": {"+1/0": {"HSE06": -0.39, "HISS": -0.3, "TASK": -0.68}, "0/−1": {"HSE06": 0.06, "HISS": 0.32, "TASK": -0.1, "r²SCAN": -0.14}}, "passivated": "No deep level was found."}, "agreement_of_the_functionals": {"all_give_the_reaction_with_the_elements_one_sign": true, "all_give_one_effect_on_the_gap": false}, "bare_at_mid-gap_in_HSE06": [{"charge": "−1", "net_spin_moment_mu_B": 0, "atoms": [{"atom": "Ge93", "bonds_angstrom": {"Ge87": 2.465, "Ge97": 2.485, "Ge82": 2.522}, "bond_angles_degrees": [95.7, 97.2, 98.5], "iao_charge": -0.11, "iao_charge_in_the_clean_stack": 0.02}], "largest_move_of_a_host_atom_angstrom": {"within 5 Å": 0.53, "beyond": 0.05}, "localised_orbitals": [{"eV": -0.26, "spin": "both", "filling": 1.0, "share_on_the_near_atoms": 0.54, "largest_shares": {"Ge93": 0.27, "Ge97": 0.06, "Ge87": 0.06, "Ge92": 0.05}}], "included_correction_for_periodic_images_eV": 0.05}], "passivated_in_HSE06": [{"charge": "0", "net_spin_moment_mu_B": 0, "atoms": [{"atom": "N194", "bonds_angstrom": {"Ge97": 1.907, "Ge87": 1.911, "Ge82": 1.944}, "bond_angles_degrees": [117.0, 118.1, 120.5], "iao_charge": -0.87}], "new_bonds_angstrom": {"Ge82–N194": 1.94, "Ge87–N194": 1.91, "Ge97–N194": 1.91}, "largest_move_of_a_host_atom_angstrom": {"within 5 Å": 0.54, "beyond": 0.4}, "included_correction_for_periodic_images_eV": 0.0, "near_atoms_angstrom": {"N194": [0.0, 0.0, 0.0], "Ge97": [-0.81, -0.91, 1.47], "Ge87": [1.32, -0.87, -1.07], "Ge82": [-1.0, 1.46, -0.79], "O134": [-1.35, 0.45, 2.44], "O183": [0.11, -1.94, 2.59], "Ge79": [0.07, -2.49, -2.4], "Ge74": [-2.69, 0.35, -2.27], "Ge92": [-2.66, -2.37, 0.65], "O150": [2.83, -1.98, 1.65], "Ge78": [2.81, 0.46, -2.57], "Ge96": [3.37, -1.84, -0.02], "Ge77": [0.19, 3.1, -2.37], "Ge90": [-2.23, 3.42, 0.36], "Ge68": [-1.34, -1.06, -3.8], "Ge84": [-1.43, -3.86, -0.96], "O182": [2.76, 2.67, 1.78]}}], "charges_tried_and_not_held_with_the_passivant": {"HSE06": {"+1": "a hole lay in the stack's own filled states, wholly or in part"}, "r²SCAN": {"+1": "a hole lay in the stack's own filled states, wholly or in part", "−1": "an electron lay in the stack's own empty states, wholly or in part", "−2": "an electron lay in the stack's own empty states, wholly or in part"}}, "run_times": ["r²SCAN relaxation in our DFT code, 8 runs (192 to 193 atoms): 115 to 343 s each on 16 vCPUs (AMD EPYC).", "search of the defect's forms with the learned potential PET-MAD, 2 runs (192 atoms): 100 to 147 s each on 16 vCPUs (AMD EPYC).", "r²SCAN single point with a search for lower states in our DFT code, 4 runs (192 to 193 atoms): 159 to 509 s each on 16 vCPUs (AMD EPYC).", "r²SCAN rough single points on the proposed forms in our DFT code, 3 runs (192 atoms): 92 to 156 s each on 16 vCPUs (AMD EPYC, Intel Xeon).", "HSE06 relaxation in our DFT code (193 atoms): 317 s on 32 vCPUs (AMD EPYC).", "HSE06 single point with a search for lower states in our DFT code, 3 runs (192 to 193 atoms): 44 to 48 s each on one H200.", "HSE06 relaxation in our DFT code, 2 runs (192 atoms): 18 to 29 s each on one H200.", "HSE06 relaxation in our DFT code, 3 runs (192 atoms): 18 to 30 s each on one H100.", "HSE06 single point with a search for lower states in our DFT code, 2 runs (192 atoms): 43 to 49 s each on one H100.", "HISS single point with a search for lower states in our DFT code, 2 runs (192 atoms): 70 to 79 s each on one H100.", "HISS single point with a search for lower states in our DFT code, 3 runs (192 to 193 atoms): 57 to 104 s each on one H200.", "TASK single point with a search for lower states in our DFT code, 4 runs (192 to 193 atoms): 150 to 409 s each on 16 vCPUs (AMD EPYC).", "r²SCAN relaxation in our DFT code, 7 runs (192 to 193 atoms): 13 to 22 s each on one H100.", "r²SCAN single point with a search for lower states in our DFT code (192 atoms): 19 s on one H100."]}